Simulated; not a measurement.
{"formula": "La3Mg", "space_group": "C2/m", "property": "plasma frequency and Fermi velocity", "method": {"name": "r²SCAN", "program": "The DFT code and BoltzTraP2 26.3.1", "known_error": "In our tests on 28 metals, its plasma frequencies missed the measured ones by 13% in the median and were mostly too high, most of all in the magnets Fe and FeSn, at 1.7 and 2.6 times the measured."}, "notes": ["BoltzTraP2 interpolated the bands from 3007 irreducible k-points. The sums over the Fermi surface are at 300 K, without spin–orbit coupling. The plasma frequency is Drude's, unscreened. All electrons are taken to have one mean free path λ, which isn't calculated. Correlations that make electrons heavier are left out."], "caution": "The crystal's structure or ground state is in some doubt; see the notes after the results.", "values": {"plasma_frequency_eV": 3.55, "rms_fermi_velocity_1e5_m_per_s": 4.14, "resistivity_times_mean_free_path_1e-16_ohm_m2": 17.0, "lowest_plasma_frequency_eV": 2.88, "highest_plasma_frequency_eV": 3.93, "resistivity_times_mean_free_path_along_best_axis_1e-16_ohm_m2": 13.2, "resistivity_times_mean_free_path_along_worst_axis_1e-16_ohm_m2": 26.1}, "structure": {"cell": {"a": 12.113, "b": 3.772, "c": 6.067, "beta": 103.45}, "sites": [["La", "2a", 0, 0, 0], ["La", "4i", 0.2413, 0, 0.7333], ["Mg", "2d", 0, 0.5, 0.5]], "relaxed_in": "r²SCAN", "starting_structure": "a calculated one from the Alexandria database"}, "ground_state": {"method": "r²SCAN", "program": "dft", "energy_above_hull_meV_per_atom": 42, "magnetic_order": "none"}, "notes_on_the_results": {"notes": ["The plasma frequency is 3.93 eV along b, 3.75 at 19° from [101] and 2.88 at 19° from [10−1], with a root mean square of 3.55. On their own k-mesh, these sums have 0.95 states per eV and atom at the Fermi level.", "The resistivity times λ is 13.2 × 10⁻¹⁶ Ω m² along b, 15.9 at 18° from [101] and 26.1 at 19° from [10−1], with a harmonic mean of 17.0.", "The remaining notes are on the crystal's structure and ground state.", "Started from a learned potential's guess instead, DFT relaxes the crystal into another form, with space group Immm and 34.81 Å³ per atom, which is 6 meV per atom lower.", "Another structure of this formula, one built by analogy with a form of Tb₃Mg, in space group P4/mmm, lies 37 meV per atom below the crystal."]}, "run_times": {"this_property": ["r²SCAN single point with band energies (4 atoms, 392 k-points, bands at 163 k-points): 24 s on 4 vCPUs (Intel Xeon).", "r²SCAN single point with band energies, 6 runs (4 atoms, 392 k-points): from 7 s (bands at 320 k-points) to 50 s (bands at 3,007 k-points) on 16 vCPUs (Intel Xeon), summing to 1.9 min.", "BoltzTraP2, band interpolation and Boltzmann transport, 4 runs (4 atoms, 5 bands): from 3 s (163 irreducible k-points) to 46 s (3,007 irreducible k-points) on 4 vCPUs, summing to 59 s.", "Together these used 35 vCPU-minutes."]}}